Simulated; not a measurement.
{"material": "amorphous Ge₃₁Si₁₃In₁₂Se₄₄", "family": "selector and phase-change alloys", "design": {"base": "Se", "second": "Ge", "second_percent": 31, "third": "In", "third_percent": 12, "fourth": "Si", "fourth_percent": 13}, "nominal_atomic_percent": {"Ge": 31.0, "In": 12.0, "Se": 44.0, "Si": 13.0}, "method": "One cell of this glass, which learned potentials quenched from the melt and DFT then relaxed. One cell's values scatter about the glass's. The melts were cooled under a load, which was chosen to bring six trial glasses near their measured densities. So fast a quench leaves more disorder than a real glass has, and the composition may really crystallise or unmix. VASP then calculated the cells in r²SCAN+rVV10 at one k-point, without spin. A cell counts as relaxed if no force is over 0.15 eV/Å. A learned potential proposes how the ions follow a strain or a field, and directions in which it slides are pinned. That can leave one cell's modulus a fifth too high. The moduli are Voigt's averages, an upper bound. Neighbours are counted within 0.4 Å of the sum of their covalent radii but not across four-membered rings, and their means are over the atoms. The mean bond length averages each kind of bond's median. The formation energy is from the elements' crystals and molecules, whose runs had their own cutoff and k-meshes, with no correction. The electrons' responses are plain r²SCAN's. The spectrum is of independent electrons on a finer mesh, with the empty bands raised by HSE06's shift. Tauc's line is fitted where α is 100,000 to 400,000 per cm. The index is at 1550 nm, from that spectrum alone. The index leaves out the defects' absorption, below the Tauc gap or under 0.25 eV in r²SCAN. A nearly gapless cell's index can be a fifth from the others'.", "check_against_measurements": {"summary": "Against measurements on chalcogenide films and glasses, this method's mean error, and its root-mean-square error in a change, were: density 3% low and 4% (32 cases, and 1 with no value); Young's modulus 14% low and 20% (32 cases); index 7% high and 11% (18 cases); dielectric constant κ 4% high and 24% (8 cases, and 2 with no value); Tauc gap 22% low and 29% (27 cases). Over amorphous materials of all sorts, they were 1% high and 2% for 50 bond lengths, and 1% high and 13% for 53 coordination numbers. Between like materials the Tauc gap did no better than predicting no change. There were too few cases to judge dielectric constant κ. No formation energy or thermal conductivity was compared.", "properties": {"density": {"bar": "met", "least_change_taken_as_resolved": "10%"}, "Young's modulus": {"bar": "missed, with an error in a change of 20%, against a bar of 13% and 44% for predicting no change", "least_change_taken_as_resolved": "22%"}, "refractive index": {"bar": "missed, with an error in a change of 11%, against a bar of 3.5% and 22% for predicting no change", "least_change_taken_as_resolved": "13%"}, "mean bond length": {"bar": "missed, with an error in a change of 2.7% among films, against a bar of 2% and 22% for predicting no change", "least_change_taken_as_resolved": "4%"}, "mean coordination number": {"bar": "missed, with an error in a change of 13% (15% among films), against a bar of 10% and 69% for predicting no change", "least_change_taken_as_resolved": "17%"}}, "failed": {"Tauc gap, between like materials": "an error in a change of 29%, against a bar of 9% and 24% for predicting no change"}}, "atoms_in_the_cell": {"Ge": 31, "In": 12, "Se": 44, "Si": 13}, "density_g_per_cm3": 4.736, "youngs_modulus_gpa": 35.11, "mean_coordination": 3.04, "mean_bond_length_angstrom": 2.522, "formation_energy_ev_per_atom": -0.208, "refractive_index": 3.723, "tauc_gap_ev": 0.715, "bulk_modulus_gpa": 27.02, "shear_modulus_gpa": 13.678, "hse06_gap_between_levels_at_gamma_ev": 0.95, "failures": ["It gave no response to a field. Its ε∞ was very uneven or far too large, as a level in the gap can make it, and is left out."], "structure_from_the_learned_potential": {"cubic_cell_side_angstrom": 13.814, "positions_angstrom": {"Ge": [[1.238, 8.219, 11.733], [0.534, 4.981, 8.808], [9.394, 7.104, 11.262], [5.172, 6.148, 0.682], [1.837, 6.082, 10.687], [9.898, 3.721, 13.334], [1.804, 4.53, 12.691], [3.124, 4.758, 0.892], [8.072, 9.878, 3.994], [4.343, 0.202, 4.357], [6.292, 13.621, 7.496], [0.205, 6.886, 7.245], [7.695, 6.44, 0.795], [11.123, 6.983, 9.538], [12.79, 8.479, 8.62], [2.141, 2.862, 8.471], [0.656, 11.411, 6.831], [8.773, 1.167, 10.294], [1.066, 1.257, 2.333], [12.241, 10.205, 6.968], [10.456, 3.716, 8.206], [5.909, 8.034, 8.612], [1.063, 1.69, 6.184], [7.583, 9.341, 13.676], [3.684, 6.743, 8.979], [2.401, 7.916, 7.278], [2.133, 10.084, 8.372], [7.74, 6.508, 9.423], [11.978, 1.309, 13.551], [1.563, 5.403, 2.642], [6.473, 3.557, 12.58]], "In": [[12.073, 11.934, 2.804], [9.755, 4.071, 3.687], [1.473, 12.818, 12.02], [11.706, 10.572, 13.205], [5.87, 0.702, 11.365], [12.965, 7.177, 4.804], [6.607, 4.276, 8.338], [4.405, 3.904, 4.979], [3.468, 8.436, 4.898], [0.222, 9.823, 1.409], [4.229, 11.192, 5.527], [8.102, 11.99, 10.591]], "Se": [[6.561, 8.27, 6.192], [10.215, 6.218, 13.293], [6.59, 11.654, 13.268], [13.314, 4.048, 13.54], [0.104, 13.593, 0.668], [9.543, 6.728, 7.767], [2.518, 11.132, 0.0], [4.669, 1.374, 6.388], [11.138, 0.494, 5.462], [7.859, 3.931, 1.029], [11.69, 6.166, 2.634], [3.963, 4.652, 7.618], [11.796, 4.133, 6.136], [1.154, 11.792, 4.461], [11.32, 1.394, 9.263], [5.983, 10.588, 8.377], [4.768, 9.372, 11.232], [1.322, 7.739, 3.245], [0.78, 1.377, 10.998], [7.77, 0.181, 2.173], [13.373, 7.903, 13.312], [3.62, 12.952, 10.217], [9.205, 10.404, 1.626], [9.924, 13.205, 13.062], [4.724, 6.315, 3.745], [13.236, 11.563, 10.865], [11.532, 9.45, 4.849], [11.094, 1.565, 2.05], [10.664, 11.736, 7.997], [0.214, 13.58, 7.795], [4.105, 8.326, 0.869], [9.291, 9.464, 11.777], [12.129, 4.781, 9.914], [5.898, 5.902, 12.122], [7.743, 1.822, 8.111], [7.162, 4.414, 5.558], [8.33, 7.244, 3.346], [4.21, 2.836, 10.421], [3.624, 1.049, 13.486], [8.612, 3.577, 11.128], [4.876, 2.196, 2.862], [1.757, 4.076, 4.67], [7.747, 12.829, 5.617], [5.863, 10.777, 3.077]], "Si": [[12.684, 2.211, 5.279], [4.06, 10.846, 9.58], [1.876, 0.191, 4.355], [3.056, 2.413, 1.469], [8.372, 12.39, 0.674], [2.561, 2.4, 11.907], [12.947, 2.529, 2.972], [3.127, 9.173, 12.821], [0.455, 9.694, 10.032], [6.739, 6.509, 4.794], [11.689, 13.716, 7.579], [6.471, 12.879, 3.748], [13.237, 4.626, 1.971]]}}, "structure_relaxed_by_dft": {"cubic_cell_side_angstrom": 13.784, "positions_angstrom": {"Ge": [[1.205, 8.151, 11.658], [0.435, 4.94, 8.703], [9.17, 7.002, 11.129], [5.226, 6.145, 0.696], [1.818, 6.047, 10.54], [9.909, 3.64, 13.149], [1.863, 4.564, 12.58], [3.142, 4.814, 0.844], [8.119, 9.799, 4.015], [4.29, 13.528, 4.807], [6.462, 13.651, 7.564], [0.13, 6.9, 7.235], [7.779, 6.393, 0.778], [10.983, 7.005, 9.488], [12.661, 8.5, 8.579], [2.103, 2.919, 8.369], [0.558, 11.442, 6.806], [8.956, 1.142, 10.143], [1.209, 1.348, 2.376], [12.132, 10.263, 6.961], [10.453, 3.8, 8.162], [5.925, 8.012, 8.791], [1.082, 1.67, 6.222], [7.401, 9.236, 13.654], [3.744, 6.639, 9.026], [2.351, 7.861, 7.42], [2.034, 10.103, 8.343], [7.613, 6.198, 9.271], [12.226, 1.515, 13.445], [1.612, 5.519, 2.606], [6.489, 3.49, 12.502]], "In": [[11.901, 12.173, 2.729], [9.699, 4.003, 3.663], [1.438, 12.789, 11.995], [11.506, 10.568, 13.146], [5.873, 0.581, 11.474], [12.957, 7.265, 4.759], [6.329, 3.85, 8.279], [4.439, 3.746, 4.878], [3.505, 8.293, 5.131], [0.047, 9.808, 1.367], [4.307, 10.918, 5.55], [8.037, 12.119, 10.85]], "Se": [[6.516, 8.128, 6.318], [10.256, 6.12, 13.039], [6.413, 11.618, 13.41], [13.344, 3.996, 13.549], [0.186, 13.641, 0.716], [9.495, 6.414, 7.66], [2.407, 11.069, 0.007], [4.683, 1.389, 6.518], [11.176, 0.573, 5.488], [7.968, 3.874, 0.992], [11.671, 6.207, 2.608], [3.679, 4.723, 7.416], [11.85, 4.23, 6.103], [0.95, 11.875, 4.432], [11.446, 1.427, 9.372], [5.78, 10.816, 8.065], [4.737, 9.462, 11.108], [1.39, 7.846, 3.272], [0.798, 1.438, 11.063], [7.819, 0.114, 2.266], [13.394, 7.732, 13.311], [3.529, 13.006, 10.193], [9.141, 10.252, 1.603], [9.793, 13.123, 13.09], [4.707, 6.338, 3.76], [13.128, 11.597, 10.815], [11.505, 9.532, 4.796], [11.158, 1.716, 1.964], [10.562, 11.808, 7.976], [0.249, 13.599, 7.856], [4.137, 8.333, 0.775], [9.02, 9.374, 11.666], [12.102, 4.866, 9.965], [5.978, 5.911, 12.11], [8.183, 1.707, 7.874], [7.107, 4.291, 5.491], [8.315, 7.213, 3.406], [4.388, 2.81, 10.408], [3.653, 1.083, 13.497], [8.574, 3.554, 10.94], [5.062, 2.309, 2.769], [1.771, 4.067, 4.553], [7.769, 12.749, 5.625], [5.84, 10.701, 3.159]], "Si": [[12.721, 2.289, 5.291], [3.982, 10.93, 9.464], [1.936, 0.195, 4.403], [3.207, 2.49, 1.519], [8.278, 12.277, 0.742], [2.661, 2.421, 11.863], [13.013, 2.589, 2.986], [3.095, 9.167, 12.717], [0.362, 9.702, 10.022], [6.713, 6.435, 4.84], [11.683, 13.762, 7.629], [6.419, 12.846, 3.801], [13.26, 4.693, 1.997]]}}, "run_times": ["melt and quench on a learned NEP in LAMMPS, and an anneal on PET-MAD-S 1.6, 6 runs (100 atoms): 1,236 to 1,389 s each on 4 vCPUs (AMD EPYC).", "r²SCAN+rVV10 relaxation in VASP, 6 runs (100 atoms): 505 to 2,259 s each on 16 vCPUs (AMD EPYC, Intel Xeon).", "r²SCAN response to a field in VASP, 3 runs (100 atoms): 1,154 to 2,498 s each on 16 vCPUs (AMD EPYC, Intel Xeon).", "r²SCAN+rVV10 force constants in VASP, 3 runs (100 atoms): 667 to 697 s each on 16 vCPUs (AMD EPYC, Intel Xeon).", "r²SCAN+rVV10 elastic constants in VASP, 6 runs (100 atoms): 656 to 1,289 s each on 16 vCPUs (AMD EPYC, Intel Xeon).", "HSE06 levels in VASP, 4 runs (100 atoms): 126 to 253 s each on 16 vCPUs (AMD EPYC, Intel Xeon).", "r²SCAN optical spectrum in VASP, 4 runs (100 atoms): 347 to 487 s each on 16 vCPUs (AMD EPYC).", "r²SCAN response to a field in VASP, with no result: 5,578 s on 16 vCPUs (AMD EPYC)."]}